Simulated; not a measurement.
{"formula": "CsSbClF3", "space_group": "I-42m", "property": "Raman spectrum", "method": {"name": "harmonic modes at Γ, from force constants, Born charges and Raman tensors by perturbation theory in r²SCAN, with Placzek's formula for a powder's areas at 532 nm and 300 K, off resonance", "program": "The DFT code, with our own scripts for the modes, their symmetries and their areas", "known_error": "In our tests on 40 insulators, half of 110 measured Raman lines were met within 1.4%, and nine in ten within 7%; the line of largest area was the one that is measured strongest in 8 of 10 crystals (whose spectra we took from memory), and no efficiency was set against a measured one."}, "notes": ["Strongest means of largest area. Widths aren't calculated, and a narrow line may stand taller.", "Only a few kinds of bond are examined in naming a mode's motion, so it may also stretch others.", "Stability away from Γ wasn't calculated.", "The values leave out spin–orbit coupling.", "The remaining notes are on the crystal's structure and ground state.", "The gap of a halide in r²SCAN is typically 25 to 35% too narrow, by our tests.", "With spin–orbit coupling a gap in r²SCAN is usually too narrow, so it needn't be nearer the real one than the gap without."], "caution": "Some of these results are doubtful; see the notes after them.", "values": {"lines_allowed_by_symmetry": 44, "strongest_line_cm-1": 552, "strongest_line_percent_of_area": 24, "strongest_line_efficiency_1e-9_per_cm_per_sr": 100, "total_efficiency_1e-9_per_cm_per_sr": 420, "lines": [{"frequency_cm-1": 35, "symmetry": "E", "area_percent_of_strongest": null, "kinetic_energy_and_motion": "Cs 57%, Sb 28%"}, {"frequency_cm-1": 39, "symmetry": "E", "area_percent_of_strongest": null, "kinetic_energy_and_motion": "Cs 74%, F 16%"}, {"frequency_cm-1": 44, "symmetry": "E", "area_percent_of_strongest": null, "kinetic_energy_and_motion": "Cs 73%, F 17%"}, {"frequency_cm-1": 45, "symmetry": "B1", "area_percent_of_strongest": null, "kinetic_energy_and_motion": "Cs 56%, Sb 22%"}, {"frequency_cm-1": 48, "symmetry": "B2", "area_percent_of_strongest": null, "kinetic_energy_and_motion": "Sb 47%, Cs 32%; shifts SbF₃ groups"}, {"frequency_cm-1": 50, "symmetry": "A1", "area_percent_of_strongest": 10, "kinetic_energy_and_motion": "Cs 73%, Sb 17%"}, {"frequency_cm-1": 59, "symmetry": "B2", "area_percent_of_strongest": 12, "kinetic_energy_and_motion": "Cs 56%, F 21%, Sb 16%"}, {"frequency_cm-1": 60, "symmetry": "E", "area_percent_of_strongest": 23, "kinetic_energy_and_motion": "Cs 59%, Sb 23%"}, {"frequency_cm-1": 67, "symmetry": "E", "area_percent_of_strongest": 5, "kinetic_energy_and_motion": "F 36%, Cl 27%, Sb 18%"}, {"frequency_cm-1": 71, "symmetry": "E", "area_percent_of_strongest": 16, "kinetic_energy_and_motion": "Cs 38%, Sb 32%, F 19%"}, {"frequency_cm-1": 73, "symmetry": "B2", "area_percent_of_strongest": 4, "kinetic_energy_and_motion": "Cs 46%, Sb 27%, F 20%"}, {"frequency_cm-1": 76, "symmetry": "A1", "area_percent_of_strongest": 17, "kinetic_energy_and_motion": "Sb 72%, F 24%; shifts SbF₃ groups"}, {"frequency_cm-1": 78, "symmetry": "B1", "area_percent_of_strongest": 10, "kinetic_energy_and_motion": "Cl 38%, F 35%, Cs 23%"}, {"frequency_cm-1": 83, "symmetry": "E", "area_percent_of_strongest": 4, "kinetic_energy_and_motion": "Cl 34%, F 25%, Cs 21%"}, {"frequency_cm-1": 83, "symmetry": "B1", "area_percent_of_strongest": 2, "kinetic_energy_and_motion": "F 48%, Sb 27%, Cs 17%; shifts SbF₃ groups"}, {"frequency_cm-1": 84, "symmetry": "B2", "area_percent_of_strongest": 4, "kinetic_energy_and_motion": "Cl 37%, F 30%, Cs 25%"}, {"frequency_cm-1": 87, "symmetry": "E", "area_percent_of_strongest": 2, "kinetic_energy_and_motion": "Cl 37%, F 32%, Sb 20%"}, {"frequency_cm-1": 87, "symmetry": "A1", "area_percent_of_strongest": 13, "kinetic_energy_and_motion": "Sb 40%, F 38%, Cs 22%; shifts SbF₃ groups"}, {"frequency_cm-1": 102, "symmetry": "E", "area_percent_of_strongest": "<1", "kinetic_energy_and_motion": "Cl 54%, F 37%"}, {"frequency_cm-1": 106, "symmetry": "A1", "area_percent_of_strongest": 2, "kinetic_energy_and_motion": "Cl 88%"}, {"frequency_cm-1": 114, "symmetry": "B1", "area_percent_of_strongest": 1, "kinetic_energy_and_motion": "F 56%, Cl 40%"}, {"frequency_cm-1": 130, "symmetry": "E", "area_percent_of_strongest": 1, "kinetic_energy_and_motion": "F 45%, Cl 35%, Sb 17%; turns SbF₃ groups"}, {"frequency_cm-1": 133, "symmetry": "B2", "area_percent_of_strongest": 6, "kinetic_energy_and_motion": "Cl 58%, F 23%, Sb 17%"}, {"frequency_cm-1": 152, "symmetry": "E", "area_percent_of_strongest": "<1", "kinetic_energy_and_motion": "Cl 60%, F 27%"}, {"frequency_cm-1": 162, "symmetry": "B2", "area_percent_of_strongest": "<1", "kinetic_energy_and_motion": "Cl 69%, F 21%"}, {"frequency_cm-1": 165, "symmetry": "E", "area_percent_of_strongest": "<1", "kinetic_energy_and_motion": "F 67%, Sb 26%; turns SbF₃ groups"}, {"frequency_cm-1": 166, "symmetry": "A1", "area_percent_of_strongest": 10, "kinetic_energy_and_motion": "F 68%, Sb 27%; turns SbF₃ groups"}, {"frequency_cm-1": 174, "symmetry": "B1", "area_percent_of_strongest": 7, "kinetic_energy_and_motion": "F 71%, Sb 27%; turns SbF₃ groups"}, {"frequency_cm-1": 215, "symmetry": "E", "area_percent_of_strongest": "<1", "kinetic_energy_and_motion": "F 95%; bends SbF₃ groups"}, {"frequency_cm-1": 216, "symmetry": "B2", "area_percent_of_strongest": "<1", "kinetic_energy_and_motion": "F 95%; bends SbF₃ groups"}, {"frequency_cm-1": 232, "symmetry": "A1", "area_percent_of_strongest": "<1", "kinetic_energy_and_motion": "F 92%; bends SbF₃ groups"}, {"frequency_cm-1": 239, "symmetry": "E", "area_percent_of_strongest": 6, "kinetic_energy_and_motion": "F 91%; bends SbF₃ groups"}, {"frequency_cm-1": 248, "symmetry": "B1", "area_percent_of_strongest": 3, "kinetic_energy_and_motion": "F 95%; bends SbF₃ groups"}, {"frequency_cm-1": 277, "symmetry": "B2", "area_percent_of_strongest": "<1", "kinetic_energy_and_motion": "F 85%; bends SbF₃ groups"}, {"frequency_cm-1": 283, "symmetry": "E", "area_percent_of_strongest": 6, "kinetic_energy_and_motion": "F 89%; bends SbF₃ groups"}, {"frequency_cm-1": 289, "symmetry": "A1", "area_percent_of_strongest": 3, "kinetic_energy_and_motion": "F 92%; bends SbF₃ groups"}, {"frequency_cm-1": 459, "symmetry": "E", "area_percent_of_strongest": 1, "kinetic_energy_and_motion": "F 89%; stretches Sb–F antisymmetrically"}, {"frequency_cm-1": 473, "symmetry": "B1", "area_percent_of_strongest": 49, "kinetic_energy_and_motion": "F 87%; stretches Sb–F antisymmetrically"}, {"frequency_cm-1": 481, "symmetry": "A1", "area_percent_of_strongest": 88, "kinetic_energy_and_motion": "F 87%; stretches Sb–F"}, {"frequency_cm-1": 482, "symmetry": "E", "area_percent_of_strongest": 10, "kinetic_energy_and_motion": "F 87%; stretches Sb–F"}, {"frequency_cm-1": 490, "symmetry": "B2", "area_percent_of_strongest": "<1", "kinetic_energy_and_motion": "F 88%; stretches Sb–F"}, {"frequency_cm-1": 549, "symmetry": "B2", "area_percent_of_strongest": "<1", "kinetic_energy_and_motion": "F 86%; stretches Sb–F"}, {"frequency_cm-1": 552, "symmetry": "A1", "area_percent_of_strongest": 100, "kinetic_energy_and_motion": "F 86%; stretches Sb–F"}, {"frequency_cm-1": 560, "symmetry": "E", "area_percent_of_strongest": "<1", "kinetic_energy_and_motion": "F 86%; stretches Sb–F"}], "optical_modes_by_where_symmetry_allows_them": {"Raman": "9A1 + 7B1", "Raman and infrared": "10B2 + 18E", "neither Raman nor infrared": "7A2"}, "mean_electronic_permittivity": 2.74}, "structure": {"cell": {"a": 9.898, "c": 11.705}, "sites": [["Cs", "4d", 0, 0.5, 0.25], ["Cs", "4e", 0, 0, 0.1964], ["Sb", "8i", 0.2105, 0.2105, 0.459], ["Cl", "8f", 0.2912, 0, 0], ["F", "8i", 0.2209, 0.2209, 0.8148], ["F", "16j", 0.0316, 0.2243, 0.3829]], "relaxed_in": "r²SCAN", "starting_structure": "a measured one from the Crystallography Open Database"}, "ground_state": {"method": "r²SCAN", "program": "dft", "energy_above_hull_meV_per_atom": 0, "magnetic_order": "none"}, "notes_on_the_results": {"notes": ["Its lines under 50 cm⁻¹ aren't counted among the strongest, in the shares or in the efficiencies. They lie close to the laser's own line, and their areas go nearly as the inverse square of an unsure frequency. As calculated, and in percent of the strongest line above 50 cm⁻¹, those areas are 33 at 35, 3 at 39, 13 at 44, 17 at 45 and 24 at 48 cm⁻¹.", "The line at 481 cm⁻¹ is 88% as strong as the strongest, so a small error could make them change places.", "In the vibration at 552 cm⁻¹, with the largest move of an atom taken as 0.1 Å, the first-order changes of length include +0.03 to +0.12 Å for Sb–F (1.94 to 1.99 Å long, and changing most at 1.94) and −0.06 to −0.01 Å for Cs–F (3.10 to 3.60 Å long, and changing most at 3.10).", "For the three strongest lines above 50 cm⁻¹, the sites with at least 15% of the kinetic energy are: F1 (79%) in the A1 line at 552 cm⁻¹; F2 (79%) in the A1 line at 481 cm⁻¹; F2 (87%) in the B1 line at 473 cm⁻¹. An element's sites are numbered in the structure's order.", "Polar modes are given at their transverse frequencies, with only the Raman area that is scattered within about 15 cm⁻¹ of those. Their longitudinal and oblique waves scatter at other frequencies, up to 573 cm⁻¹, and are left out of the lines, the total and the shares."]}, "run_times": {"this_property": ["r²SCAN DFPT Γ-point phonons, permittivity and Born charges with their ground state (24 atoms, 16 k-points, further k-points of its own for the field's response): 2.0 min on 16 vCPUs (Intel Xeon).", "r²SCAN DFPT Raman tensors and χ⁽²⁾ with their ground state (24 atoms, 2×2×2 k-mesh, 3×3×3 k-mesh for the density and further k-points of its own for the field's response): 3.2 min on 16 vCPUs (Intel Xeon).", "Together these used 84 vCPU-minutes."]}}